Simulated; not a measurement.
{"reaction": "Hf(NMe2)3(NiPr2) → Hf(NHiPr)(NMe2)3 + propene", "what": "Loss of an alkene from NiPr2 in (diisopropylamido)tris(dimethylamido)hafnium, in the gas", "ligands": {"NMe2": "dimethylamido", "NiPr2": "diisopropylamido", "NHiPr": "isopropylamido"}, "about": "Each species is calculated as one uncharged molecule in vacuum, in its lowest form found, whatever its form in a real solid, liquid or vapour. Molecules are chosen to fill series, and some have never been made.", "series": ["Loss of an alkene from NiPr2 in M(NMe2)3(NiPr2), in the gas", "Loss of an alkene from X in Hf(NMe2)3X, in the gas", "Loss of an alkene from NiPr2 in Hf(NiPr2)Z3, in the gas"], "method": {"program": "The DFT code, in Gaussian basis sets, with all electrons and scalar relativity (X2C).", "structures": "Shapes, conformers and spins were searched with the learned potential OrbMol-v2. The lowest few of each spin were then relaxed in PBE0-D3(BJ), which also gave the harmonic vibrations. That used x2c-TZVPPall on C and H, and the energies' basis on other atoms.", "energies": "Single points on those structures, each with a search for lower electronic states, in x2c-TZVPPall (quadruple zeta from K on) with added diffuse functions, and with no counterpoise correction. Open shells are unrestricted, and so is a singlet where that lowers it. Each species has the spin that is lowest in ωB97M-V, which is the main method. ωB97M(2) is a double hybrid.", "thermal_terms": "An ideal gas at 1 bar, of rigid rotors with PBE0-D3(BJ)'s unscaled harmonic vibrations. The entropy of modes under about 100 cm⁻¹ is damped by Grimme's formula. Only one conformer counts, so entropies and free energies of floppy molecules are rough. All the methods share these terms, and the spin–orbit shift.", "charges_and_bond_orders": "Intrinsic charges and spin populations come from the DFT code's own form of intrinsic atomic orbitals, and bond orders are Wiberg–Mayer indices in similar orbitals.", "spin_orbit_coupling": "Its shift is that of self-consistent two-component PBE0, in a triple-zeta basis with spin–orbit core potentials on heavy atoms. A light degenerate radical has its first-order lowering instead, and a free F, Cl or Br atom has its hydride's shift plus that lowering (an atom's from the DFT code's built-in PBE atom)."}, "check_against_measurements": "This kind of step is unchecked, as the check had no such case. On 16 measured enthalpies of reductive elimination (of H2, CH4, SiH4 or a halogen, mostly from groups 13 and 14), ωB97M-V is off by a mean of 11 kJ/mol (3.7%), and passes the marks that were set beforehand.", "check_of_the_search": "Of 139 random reactions that were searched again, with 2.5 times the effort and other random starts, 0 of 263 species and 2 of 32 saddles came out over 4 kJ/mol lower. The largest fall in a barrier was 41 kJ/mol (13%). The reaction enthalpies moved by a mean of 0.1 kJ/mol (0.04%). That leaves out 1 whose repeat hadn't ended.", "products_less_reactants": {"enthalpy_at_298_K_kJ_per_mol": {"ωB97M-V": 71.9, "PBE0-D3(BJ)": 80.0, "r²SCAN-D4": 69.7, "ωB97M(2)": 76.7}, "agreement": "The 4 values agree on its sign. They span 10 kJ/mol, or 14% of ωB97M-V's.", "its_parts_kJ_per_mol": {"ωB97M-V electronic energy": 81.8, "spin–orbit shift": 0.0, "PBE0-D3(BJ) zero-point energy": -12.6, "heating to 298 K": 2.6}, "PBE0-D3(BJ)_entropy_at_298_K_J_per_mol_K": 197, "ωB97M-V_Gibbs_energy_at_1_bar_kJ_per_mol": {"298 K": 13, "500 K": -27, "700 K": -68}, "D3(BJ)_dispersion's_part_of_PBE0's_value_kJ_per_mol": 28.1}, "barrier": {"path": "One step, in the reactant's spin, in which a hydrogen moves from the alkyl group's second carbon to the ligand's donor atom, whose bond to that group breaks. No other mechanism was searched, and one may be faster.", "search": "It's the lowest found in 48 tries with the learned potential OrbMol-v2, refined in PBE0-D3(BJ). Only the potential's own saddle, which lies close by, was followed downhill to both sides.", "check_against_measurements": "This kind of step is unchecked, as the check had no such case. A check on 9 measured activation energies (of β-hydride elimination from alkyls of B, Al and Ga, and of the decay of SiH4, Si2H6 and GeH4) missed its marks, as only 5 gave a saddle in PBE0. With ωB97M-V added for such saddles, 9 of the same cases give one, and ωB97M-V is off by a mean of 10 kJ/mol (6.3%), and most on Si2H6, whose saddle lies under its products. Its changes between like molecules are 83% off, and too few are clear for a verdict.", "from_the_separate_reactants_to_the_saddle_without_tunnelling": {"enthalpy_at_298_K_kJ_per_mol": {"ωB97M-V": 281.1, "PBE0-D3(BJ)": 273.1, "r²SCAN-D4": 270.2, "ωB97M(2)": 283.7}, "agreement": "The 4 values agree on its sign. They span 14 kJ/mol, or 5% of ωB97M-V's.", "its_parts_kJ_per_mol": {"ωB97M-V electronic energy": 295.4, "spin–orbit shift": 0.0, "PBE0-D3(BJ) zero-point energy": -13.2, "heating to 298 K": -1.1}, "PBE0-D3(BJ)_entropy_at_298_K_J_per_mol_K": -9, "ωB97M-V_Gibbs_energy_at_1_bar_kJ_per_mol": {"298 K": 284, "500 K": 285, "700 K": 287}, "D3(BJ)_dispersion's_part_of_PBE0's_value_kJ_per_mol": -3.7}, "saddle_in_PBE0-D3(BJ)": {"imaginary_wavenumber_cm⁻¹": 717, "breaking": [{"bond": "C–H", "length_Å": 1.739, "order": 0.26}, {"bond": "N–C", "length_Å": 1.548, "order": 0.87}], "forming": [{"bond": "N–H", "length_Å": 1.13, "order": 0.59}], "moving_hydrogen's_intrinsic_charge_e": 0.27, "centre's_intrinsic_charge_e": 1.38, "atoms_Å": "Hf 0.000 0.000 0.000; C -0.987 0.193 2.862; N 0.088 -0.260 2.009; C 1.121 -0.924 2.762; H -0.634 0.919 3.608; H -1.447 -0.640 3.412; H -1.774 0.678 2.278; H 1.915 -1.288 2.106; H 0.728 -1.791 3.312; H 1.579 -0.252 3.502; C -2.709 0.756 -1.320; N -1.920 -0.187 -0.560; C -2.665 -1.349 -0.142; H -2.128 1.653 -1.572; H -3.590 1.083 -0.751; H -3.070 0.310 -2.257; H -3.039 -1.923 -1.001; H -2.040 -2.023 0.456; H -3.533 -1.075 0.475; C 0.674 -2.487 -1.737; N 1.136 -1.428 -0.875; C 2.563 -1.485 -0.671; H 0.913 -3.478 -1.325; H -0.408 -2.432 -1.874; H 1.137 -2.428 -2.732; H 2.869 -2.428 -0.196; H 2.906 -0.669 -0.027; H 3.114 -1.401 -1.618; C 2.920 2.135 0.606; C 1.632 2.855 0.255; C 0.961 3.394 1.505; N 0.671 1.987 -0.450; C 0.704 2.001 -1.997; C -0.202 3.165 -2.283; C 2.097 1.927 -2.593; H 2.722 1.338 1.331; H 3.403 1.702 -0.269; H 3.625 2.829 1.069; H 1.854 3.700 -0.406; H 0.683 2.572 2.170; H 0.061 3.956 1.250; H 1.639 4.055 2.047; H 0.176 1.071 -2.293; H 0.368 4.097 -2.372; H -0.230 2.647 -0.624; H -0.809 3.037 -3.183; H 2.657 1.035 -2.296; H 1.998 1.915 -3.679; H 2.680 2.813 -2.335"}}, "rates": {"method": "Transition-state theory for this one path, with no tunnelling or recrossing. It's capped where the step or its reverse would outrun the collisions of hard spheres 5 Å across. It's the forward rate alone, in the high-pressure limit, so a small molecule at a reactor's pressure can be far slower, and a surface far faster. The rates aren't checked against measurements, and an error of 10 kJ/mol changes one 8-fold at 300 °C. The methods share their entropies, whose error can be tenfold too, and isn't in the spread.", "200 °C": {"log10_of_the_rate_per_s": {"ωB97M-V": -18.5, "PBE0-D3(BJ)": -17.6, "r²SCAN-D4": -17.3, "ωB97M(2)": -18.8}, "spread_across_methods_in_powers_of_ten": 1.5, "in_ωB97M-V": {"set_by": "the saddle", "ΔH_kJ_per_mol": 281, "log10_of_the_prefactor_of_exp(−ΔH/RT)_per_s": 12.5}}, "300 °C": {"log10_of_the_rate_per_s": {"ωB97M-V": -13.0, "PBE0-D3(BJ)": -12.2, "r²SCAN-D4": -12.0, "ωB97M(2)": -13.2}, "spread_across_methods_in_powers_of_ten": 1.2, "in_ωB97M-V": {"set_by": "the saddle", "ΔH_kJ_per_mol": 281, "log10_of_the_prefactor_of_exp(−ΔH/RT)_per_s": 12.6}}, "400 °C": {"log10_of_the_rate_per_s": {"ωB97M-V": -9.1, "PBE0-D3(BJ)": -8.5, "r²SCAN-D4": -8.2, "ωB97M(2)": -9.3}, "spread_across_methods_in_powers_of_ten": 1.0, "in_ωB97M-V": {"set_by": "the saddle", "ΔH_kJ_per_mol": 280, "log10_of_the_prefactor_of_exp(−ΔH/RT)_per_s": 12.7}}}, "species": [{"species": "Hf(NMe2)3(NiPr2)", "name": "(diisopropylamido)tris(dimethylamido)hafnium", "formula": "C12H32HfN4", "spin": "singlet", "starts_relaxed": {"by the learned potential": 48, "by DFT, until clearly higher": 2}, "in_PBE0-D3(BJ)": {"bonds_to_the_centre": [{"ligand": "NMe2", "count": 3, "distances_Å": {"Hf–N": 2.038}, "bond_order": 0.95, "relaxed_force_constant_N_per_m": 304, "ligand's_intrinsic_charge_e": -0.34}, {"ligand": "NiPr2", "count": 1, "distances_Å": {"Hf–N": 2.035}, "bond_order": 0.97, "relaxed_force_constant_N_per_m": 296, "ligand's_intrinsic_charge_e": -0.31}], "angles_degrees": {"N–Hf–N": [108, 109, 110, 113]}, "centre's_charge_e": {"intrinsic": 1.34, "Bader": 2.44}, "dipole_moment_D": 0.43, "highest_filled_level_eV": -5.59, "orbital_gap_eV": 5.32, "zero_point_energy_kJ_per_mol": 1149.8, "entropy_at_298_K_J_per_mol_K": 718, "strongest_harmonic_infrared_bands_[cm⁻¹,km/mol]": [[989, 321], [1214, 165], [2958, 406], [2964, 340], [2990, 235]], "atoms_Å": "Hf 0.000 0.000 0.000; C -0.882 0.162 2.915; N 0.146 -0.291 2.012; C 1.186 -1.011 2.700; H -0.486 0.854 3.672; H -1.351 -0.674 3.456; H -1.674 0.689 2.374; H 1.946 -1.365 2.000; H 0.792 -1.892 3.230; H 1.689 -0.383 3.450; C -2.805 0.725 -1.359; N -1.960 -0.105 -0.546; C -2.676 -1.237 -0.005; H -2.246 1.568 -1.767; H -3.651 1.134 -0.786; H -3.232 0.167 -2.206; H -3.070 -1.893 -0.796; H -2.024 -1.851 0.629; H -3.528 -0.927 0.618; C 0.501 -2.608 -1.641; N 1.052 -1.486 -0.927; C 2.492 -1.515 -0.917; H 0.804 -3.567 -1.195; H -0.591 -2.572 -1.641; H 0.829 -2.625 -2.691; H 2.881 -2.416 -0.417; H 2.900 -0.648 -0.389; H 2.913 -1.505 -1.934; C 2.789 2.179 1.007; C 1.573 2.781 0.315; C 0.650 3.441 1.332; N 0.860 1.784 -0.469; C 0.781 2.019 -1.907; C 0.042 3.306 -2.264; C 2.139 1.959 -2.600; H 2.475 1.393 1.698; H 3.474 1.743 0.278; H 3.334 2.933 1.582; H 1.936 3.566 -0.358; H 0.278 2.692 2.036; H -0.209 3.896 0.836; H 1.171 4.213 1.903; H 0.183 1.189 -2.328; H 0.609 4.183 -1.944; H -0.933 3.344 -1.778; H -0.103 3.385 -3.344; H 2.622 1.001 -2.411; H 2.033 2.088 -3.680; H 2.796 2.752 -2.236"}}, {"species": "Hf(NHiPr)(NMe2)3", "name": "tris(dimethylamido)(isopropylamido)hafnium", "formula": "C9H26HfN4", "spin": "singlet", "starts_relaxed": {"by the learned potential": 44, "by DFT, until clearly higher": 2}, "in_PBE0-D3(BJ)": {"bonds_to_the_centre": [{"ligand": "NHiPr", "count": 1, "distances_Å": {"Hf–N": 2.041}, "bond_order": 1.0, "relaxed_force_constant_N_per_m": 290, "ligand's_intrinsic_charge_e": -0.34}, {"ligand": "NMe2", "count": 1, "distances_Å": {"Hf–N": 2.048}, "bond_order": 0.91, "relaxed_force_constant_N_per_m": 288, "ligand's_intrinsic_charge_e": -0.37}, {"ligand": "NMe2", "count": 2, "distances_Å": {"Hf–N": 2.033}, "bond_order": 0.97, "relaxed_force_constant_N_per_m": 294, "ligand's_intrinsic_charge_e": -0.33}], "angles_degrees": {"N–Hf–N": [106, 107, 109, 110, 111, 113]}, "centre's_charge_e": {"intrinsic": 1.37, "Bader": 2.45}, "dipole_moment_D": 0.33, "highest_filled_level_eV": -5.71, "orbital_gap_eV": 5.4, "zero_point_energy_kJ_per_mol": 927.9, "entropy_at_298_K_J_per_mol_K": 650, "strongest_harmonic_infrared_bands_[cm⁻¹,km/mol]": [[988, 347], [1214, 212], [1291, 215], [2960, 437], [2967, 355]], "atoms_Å": "Hf 0.000 0.000 0.000; C 1.576 1.861 -2.400; C 0.639 0.858 -3.049; C 1.415 -0.114 -3.929; N -0.129 0.167 -2.030; H 1.021 2.572 -1.783; H 2.129 2.425 -3.152; H 2.300 1.344 -1.763; H -0.050 1.420 -3.697; H 0.743 -0.839 -4.394; H 2.141 -0.664 -3.325; H 1.950 0.409 -4.726; H -0.820 -0.435 -2.466; C 2.758 -1.152 0.861; N 1.931 0.013 0.681; C 2.624 1.219 1.056; H 3.663 -1.113 0.235; H 3.092 -1.260 1.904; H 2.217 -2.065 0.599; H 1.979 2.094 0.939; H 2.956 1.190 2.105; H 3.521 1.388 0.440; C -0.465 -2.959 -0.121; N -0.931 -1.739 0.490; C -2.010 -1.968 1.415; H 0.331 -2.757 -0.848; H -0.062 -3.668 0.618; H -1.269 -3.476 -0.666; H -1.711 -2.638 2.235; H -2.344 -1.028 1.857; H -2.878 -2.430 0.922; C -1.717 2.647 0.260; N -0.955 1.577 0.847; C -0.847 1.698 2.281; H -1.267 3.630 0.472; H -1.769 2.527 -0.823; H -2.746 2.676 0.647; H -0.240 0.886 2.699; H -1.829 1.659 2.774; H -0.368 2.643 2.579"}}, {"species": "propene", "name": "propene", "formula": "C3H6", "smiles": "C=CC", "spin": "singlet"}], "run_times": ["search over shapes, conformers and spins, with the learned potential OrbMol-v2, 3 runs (9 to 49 atoms): 18 to 878 s each on 4 vCPUs (AMD EPYC).", "PBE0-D3(BJ) relaxations and vibrations, in the DFT code (49 atoms): 915 s on 32 vCPUs (AMD EPYC).", "single points in four functionals, with PBE0's charges and bond orders, in the DFT code, 2 runs (49 atoms): 371 to 609 s each on 32 vCPUs (AMD EPYC, Intel Xeon).", "PBE0-D3(BJ) relaxations and vibrations, in the DFT code (40 atoms): 1,164 s on 16 vCPUs (AMD EPYC).", "single points in four functionals, with PBE0's charges and bond orders, in the DFT code (40 atoms): 336 s on 16 vCPUs (AMD EPYC).", "PBE0-D3(BJ) relaxations and vibrations, in the DFT code (9 atoms): 12 s on 4 vCPUs (AMD EPYC).", "single points in four functionals, with PBE0's charges and bond orders, in the DFT code (9 atoms): 27 s on 4 vCPUs (AMD EPYC).", "PBE0 single points without and with spin–orbit coupling, in the DFT code, 3 runs (40 to 49 atoms): 50 to 76 s each on 16 vCPUs (AMD EPYC).", "PBE0 single points without and with spin–orbit coupling, in the DFT code (9 atoms): 4 s on 4 vCPUs (AMD EPYC).", "search for the saddle point, with the learned potential OrbMol-v2 (49 atoms): 3,605 s on 4 vCPUs (AMD EPYC).", "PBE0-D3(BJ) saddle search and vibrations, in the DFT code (49 atoms): 896 s on 32 vCPUs (Intel Xeon)."]}